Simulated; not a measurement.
{"formula": "CmPt2", "space_group": "Fd-3m", "property": "surface energy and work function", "of": {"face": "(3 1 1)", "terminations": ["Pt, with Cm at 0.87 Å beneath it as cut", "Cm, with 3 Pt at 0.29 Å beneath it as cut"]}, "method": {"name": "r²SCAN on a slab", "program": "dft", "known_error": "In our r²SCAN tests on four faces of Fe and Ni, work functions were 0.25 to 1.0 eV too low, and Fe's mean surface energy matched measurement; other magnets' are untested."}, "notes": ["The slab was started in the crystal's magnetic order, and no other was tried at the face.", "The surface stress is rough: in our test on one face of a metal, it went from 0.8 to 1.9 N/m with the mesh and the thickness.", "The moments are sizes, for each element's outermost atoms, however deep those lie. Each is within a sphere whose radius is about 0.4 of its atom's shortest bond, so a change in that bond at the face changes the value by that alone.", "The cut breaks 30.5 Cm–Pt (3.19 Å), 14.2 Pt–Pt (2.72 Å) and 6.1 Cm–Cm (3.34 Å) bonds per nm², for the two new faces together.", "The slab's two sides differ, so its energy and stress are their means, and any pair of numbers is in the order of the terminations.", "The slab is bare and stoichiometric. A learned potential (PET-OMat, with Pu for Cm) chose its cut and starting positions, from which r²SCAN relaxed it, with its middle held. A reconstruction may have been missed, and no other thickness was tried.", "The values leave out spin–orbit coupling.", "The remaining notes are on the crystal's structure and ground state.", "Nearly all the compounds of Cm from which the hull is built are copies of like elements' compounds, so a missing competing phase is likelier than usual.", "r²SCAN can choose the wrong magnetic order in a metal."], "values": {"mean_surface_energy_J_per_m2": 1.64, "work_function_eV": [4.06, 3.76], "mean_tensile_surface_stress_averaged_over_directions_N_per_m": 1.7, "outer_atoms_move_out_from_slab_middle_A": [{"Pt": -0.37}, {"Cm": -0.09}], "moment_within_spheres_of_topmost_atoms_μB": [{"Cm": 6.89}, {"Cm": 6.92}], "their_moment_within_spheres_in_the_crystal_μB": [{"Cm": 6.87}, {"Cm": 6.87}]}, "structure": {"origin_choice": 2, "cell": {"a": 7.706}, "sites": [["Cm", "8a", 0.125, 0.125, 0.125], ["Pt", "16d", 0.5, 0.5, 0.5]], "relaxed_in": "r²SCAN", "starting_structure": "a measured one from the Crystallography Open Database", "slab": {"atoms": 36, "thickness_A": 13.9, "surface_cell": {"a": 5.45, "b": 9.44, "gamma": 73.2}}}, "ground_state": {"method": "r²SCAN", "program": "dft", "energy_above_hull_meV_per_atom": 0, "magnetic_order": "antiferromagnetic"}, "notes_on_the_results": {"notes": ["Another cut of this face gives 1.62 J/m²."]}, "run_times": {"this_property": ["The learned potential PET-OMat, first guess at the structure, which DFT may not use (12 atoms): 8 s on 4 vCPUs (AMD EPYC).", "The learned potential PET-OMat, screening and relaxations of candidate slabs, 3 runs (at most 96 atoms): from 51 s (1 face) to 1.8 min (7 faces) on 16 vCPUs, summing to 3.6 min.", "r²SCAN relaxation in a fixed cell, 5 runs (spin-polarised, cell with vacuum): from 4.9 min (24 atoms, 49 k-points, 5 steps) to 2.9 h (48 atoms, 28 k-points, 17 steps) on 16 vCPUs (AMD EPYC), summing to 5.4 h.", "r²SCAN relaxation in a fixed cell, 2 runs (72 atoms, 16 k-points, spin-polarised, cell with vacuum): 2.3 h (9 steps) and 4.9 h (12 steps) on 32 vCPUs (AMD EPYC).", "r²SCAN single point, 6 runs (spin-polarised): from 97 s (12 atoms, 800 k-points) to 43 min (36 atoms, 60 k-points, cell with vacuum) on 16 vCPUs (AMD EPYC), summing to 66 min.", "r²SCAN single point, 7 runs (spin-polarised): from 4.7 min (24 atoms, 425 k-points) to 2.4 h (72 atoms, 30 k-points, cell with vacuum) on 32 vCPUs, summing to 5.0 h.", "Together these used 495 vCPU-hours.", "These runs were for 7 cuts of its faces together."]}}